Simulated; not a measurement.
{"step": "CHCHCHC* → CCHCHC* + H*", "face": "γ-TiAl(110)", "about": "Part of a network of reactions for the thermal atomic layer deposition of TiAl on itself. The slab was cut from the crystal at rev-vdW-DF2's lattice (a = 2.808, c = 4.064 Å), and is 8.4 Å thick, with its lowest 57% of atoms held and Al outermost. Its indices are those of the usual four-atom cell, whose a is √2 times that one. In rev-vdW-DF2 it had the lowest surface energy, by only 1 to 3%, of 8 endings of 5 low-index faces that aren't polar, each in its smallest cell, at chemical potentials midway between those of the film's equilibria with its two neighbouring solids. In rev-vdW-DF2's tests of this slab with Cl, CO and an adatom, a finer k-mesh than the energies' moved an energy of adsorption by up to 0.02 eV (1.3%), a wider cell (where the site was the same) by 0.02 eV (1.4%), and more held layers by 0.09 eV (6.0%), where the percentages are of those energies' mean size. The film is taken to be this form of the crystal, though it may grow in another, or be amorphous. The clean slab has no moment in rev-vdW-DF2, but r²SCAN+rVV10 has a magnetic state that is 5 meV an atom lower, which isn't used.", "method": "Plane-wave PAW DFT in our DFT code. rev-vdW-DF2 made the structures and vibrations, from starts that learned potentials proposed, and r²SCAN+rVV10, optB88-vdW and RPBE are single points on those structures. optB88-vdW is close kin to rev-vdW-DF2, so their agreement shows little, and RPBE has no dispersion, so it binds large fragments too weakly. A star marks what is adsorbed. Each fragment is alone in its cell on a clean face, where a film that grows is crowded and rough. Energies are electronic, with no zero-point energy unless they say so. The slab is Al48Ti36, with its lowest 48 atoms held, in a cell of 1.37 nm² by 25 Å, with a dipole correction. Its k-mesh is 2×2 shifted for structures and 3×3 for energies, which are extrapolated from a Gaussian smearing of 0.2 eV. Each energy had a search for lower electronic states. rev-vdW-DF2's also tested for a magnet, and the other methods have spin only where it found one. Wavenumbers are with the slab held still, so by the reduced mass the stretch of a bond to one of its atoms is too low, by up to about half where that atom is much the lighter. Reactants and products are each at their lowest found, and apart, from runs that aren't among those timed here. Atoms count as bonded within 1.22 times the sum of their covalent radii plus 0.1 Å, and hollows of different stacking aren't told apart.", "search": "The learned potential PET-MAD began 18 scans and 40 guesses with the bonds half made, and refined the lowest, which it also tried at 24 other places. Another learned potential climbed from 32 copies of the lowest tops. DFT tried 2 of the lowest paths, and a lower one may exist. Moves between sites and conformers are taken to be faster than the step. One calculator jumped between all these structures, which is the likely cause of any warning on its trajectory's energy.", "known_errors": ["Against 15 barriers of small molecules on Ru, Rh, Ir and NiAl, derived from measurements (three are those of functionals that match molecular beams, one of them RPBE), the mean absolute error was 0.41 eV (46% of the mean size) in rev-vdW-DF2, 0.50 (55%) in r²SCAN+rVV10, 0.35 (39%) in optB88-vdW and 0.16 (18%) in RPBE. On average rev-vdW-DF2 put the 7 from the gas 0.56 eV (77%) too low, the 5 splittings on the surface 0.29 eV (31%) too low and the 3 recombinations 0.28 eV (22%) too high. In rev-vdW-DF2, 29 differences between them of over 0.2 eV (0.87 on average) were 58% off, and 86% had the right sign. So rev-vdW-DF2 missed our pass mark (0.2 eV and 25%, with differences under 50% off and 85% right in sign). RPBE met it. Trends between faces are barely tested. No measured case had a halogen, a precursor or a large ligand, or was on Mo or a silicide.", "A random 162 steps were searched again on PET-MAD alone, about three times as hard and from another seed. In rev-vdW-DF2 its top was over 0.1 eV lower (about 14% of a typical barrier) in 24, and that much higher in 11. Only 10 of the lower ones were converged saddles that lead to the products, and those were at most 0.5 eV lower.", "As a test of the program alone, VASP made r²SCAN+rVV10 single points on the same structures for 1099 steps of smaller fragments without spin. Its barriers differed from our DFT code's by a mean 0.004 eV (0.6% of their mean size), and by at most 0.03."], "outcome": "The top is a saddle that was converged on DFT's forces, with a negative curvature along its mode. DFT relaxations from its two sides gave the structures before and after it. Those could stop at 0.05 eV/Å, so either may be a shelf and no true minimum.", "top_above_the_reactants_eV": {"rev-vdW-DF2": 0.61, "r²SCAN+rVV10": 0.65, "optB88-vdW": 0.65, "RPBE": 0.67, "range": "0.06 eV, 9% of their mean size (0.04 eV without RPBE)"}, "reaction_energy_eV": {"rev-vdW-DF2": -0.34, "r²SCAN+rVV10": -0.37, "optB88-vdW": -0.35, "RPBE": -0.25, "range": "0.12 eV, 37% of their mean size (0.03 eV without RPBE)", "signs": "agree"}, "rates": {"about": "By transition-state theory, at kT/h over the highest in free energy of the top and the two sides, with no tunnelling, diffusion or count of equivalent paths. Where two fragments meet, a constant is per site, and is to be multiplied by both coverages. The adsorbate's atoms vibrate harmonically on a rigid slab, with imaginary modes and those under 50 cm⁻¹ raised to that, which understates the entropy of what is loosely bound.", "°C": [200, 300, 400], "forward": {"rev-vdW-DF2_zero_point_change_to_the_top_eV": -0.16, "rev-vdW-DF2_prefactor_over_the_top_at_300_°C_per_s": "1.0e+13", "log10_rate_constant_per_s": {"rev-vdW-DF2": [8.1, 9.0, 9.7], "r²SCAN+rVV10": [7.7, 8.7, 9.4], "optB88-vdW": [7.7, 8.7, 9.4], "RPBE": [7.5, 8.6, 9.3], "range": [0.6, 0.4, 0.4], "range_without_RPBE": [0.4, 0.3, 0.3]}}, "backward": {"rev-vdW-DF2_zero_point_change_to_the_top_eV": -0.06, "rev-vdW-DF2_prefactor_over_the_top_at_300_°C_per_s": "1.0e+13", "log10_rate_constant_per_s": {"rev-vdW-DF2": [3.4, 5.1, 6.3], "r²SCAN+rVV10": [2.6, 4.5, 5.8], "optB88-vdW": [2.9, 4.7, 6.0], "RPBE": [3.8, 5.5, 6.6], "range": [1.2, 1.0, 0.8], "range_without_RPBE": [0.8, 0.6, 0.5]}}}, "in_rev-vdW-DF2": {"apart": {"CHCHCHC*": "C to 2 Al and 2 Ti (×2); H to 1 Ti", "CCHCHC*": "C to 2 Al and 2 Ti (×2)", "H*": "H to 1 Al and 2 Ti"}, "along_the_path": {"before": {"eV_against_the_top_on_the_structures_mesh": -0.62, "parting_C6–H7_Å": 1.13, "bonded": "C to 2 Al and 2 Ti (×2); H to 1 Ti"}, "top": {"eV_against_the_top_on_the_structures_mesh": 0.0, "parting_C6–H7_Å": 1.65, "bonded": "C to 2 Al and 2 Ti (×2); H to 1 Ti"}, "after": {"eV_against_the_top_on_the_structures_mesh": -0.92, "parting_C6–H7_Å": 2.86, "bonded": "C to 2 Al and 2 Ti (×2); H to 1 Al and 2 Ti"}}, "at_the_top": {"bonds_to_the_slab_Å": {"C1–Ti(s)": [2.06, 2.31], "C1–Al(s)": [2.08, 2.11], "C6–Al(s)": [2.1, 2.15], "C6–Ti(s)": [2.15, 2.18], "H7–Ti(s)": [1.84]}, "own_bonds_Å": {"C1–C2": 1.46, "C2–H3": 1.1, "C2–C4": 1.41, "C4–H5": 1.1, "C4–C6": 1.45}, "bader_charge_e": -3.88, "bader_charges_e": {"C1": -1.68, "C2": -0.14, "H3": 0.03, "C4": -0.15, "H5": 0.03, "C6": -1.5, "H7": -0.47}, "work_function_eV": {"clean": 4.29, "with_it": 4.09}, "d_band_centre_of_the_bonded_atoms_when_clean_eV": 1.13, "largest_move_of_a_slab_atom_Å": 0.15, "wavenumbers_cm-1": "971i 102 184 319 342 357 404 505 559 638 693 737 803 1019 1074 1129 1307 1322 1393 2985 3002", "structure_Å": "C1 0.00 0.00 0.36; C2 -0.18 0.70 1.62; H3 -0.25 0.15 2.57; C4 -0.18 2.11 1.62; H5 -0.21 2.68 2.56; C6 0.04 2.74 0.33; H7 -0.61 4.24 0.48; Ti(s) 0.02 -1.36 -1.19; Ti(s) 0.03 1.45 -1.43; Al(s) 2.08 -0.03 0.06; Al(s) -2.06 -0.05 0.06; Ti(s) 0.05 4.22 -1.24; Al(s) 2.12 2.82 0.03; Al(s) -2.10 2.76 0.05"}}, "run_times": ["a search for a fragment's poses with the learned potential PET-MAD (91 atoms): 733 s on 16 vCPUs (AMD EPYC).", "a search for a step's saddles with the learned potential PET-MAD (91 atoms): 672 s on 16 vCPUs (AMD EPYC).", "rev-vdW-DF2 search for a saddle and its ends in our DFT code, with the learned potential PET-MAD choosing the steps, 2 runs (91 atoms): 308 to 685 s each on 16 vCPUs (AMD EPYC, Intel Xeon).", "rev-vdW-DF2 relaxation of a slab in our DFT code (84 atoms): 24 s on 16 vCPUs (AMD EPYC).", "rev-vdW-DF2 single point on a slab in our DFT code, with a search for lower electronic states, 3 runs (84 to 91 atoms): 22 to 473 s each on 16 vCPUs (AMD EPYC, Intel Xeon).", "r²SCAN+rVV10 single point on a slab in our DFT code, with a search for lower electronic states, 2 runs (84 to 91 atoms): 85 to 143 s each on 16 vCPUs (AMD EPYC).", "optB88-vdW single point on a slab in our DFT code, with a search for lower electronic states, 2 runs (84 to 91 atoms): 35 to 114 s each on 16 vCPUs (AMD EPYC, Intel Xeon).", "RPBE single point on a slab in our DFT code, with a search for lower electronic states, 2 runs (84 to 91 atoms): 26 to 49 s each on 16 vCPUs (AMD EPYC).", "searches for saddles and their ends with a learned potential, and not DFT (91 atoms): 7 s on one shared H100.", "rev-vdW-DF2 force constants of an adsorbate by finite differences in our DFT code, 2 runs (91 atoms): 363 to 397 s each on 16 vCPUs (AMD EPYC)."]}